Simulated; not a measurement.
{"material": "A free film of monoclinic (P2₁/c) HfO2 with (110) faces, 8 layers of cations thick, at its crystal's own lattice, with 5 × (H2O taken up) on each face of the cell", "series": ["A free film of monoclinic (P2₁/c) HfO2 with (110) faces, 8 layers of cations thick, at its crystal's own lattice, with both faces ended alike. What changes is the ending.", "A free film of HfO2 with faces that come from the fluorite cube's {110}, 8 layers of cations thick, at its crystal's own lattice, with 5 × (H2O taken up) on each face of the cell. What changes is the phase and its face.", "A free film of monoclinic (P2₁/c) HfO2 with (110) faces, 8 layers of cations thick, at its crystal's own lattice, with n × (H2O taken up) on each face of the cell. What changes is the number n.", "A free film of a compound in the phase monoclinic (P2₁/c) with (110) faces, 8 layers of cations thick, at its crystal's own lattice, with 5 × (H2O taken up) on each face of the cell. What changes is the compound."], "method": "Plane-wave PAW DFT in VASP 6.6.1, with static nuclei and a 600 eV cutoff, on a neutral periodic film of Hf16O42H20 with 14 Å of vacuum and a dipole correction. It was cut from the crystal's r²SCAN+rVV10 structure (indexed on a cell of 5.087, 5.183 and 5.249 Å at 90.0°, 99.3° and 90.0°), with a face of 5.249 × 7.262 Å at 96.5°. Energies are on a 2×1 k-mesh that is shifted off Γ. Levels are on a 2×2 one with Γ, which can miss a band's edge, and so are HSE06's energies, as differences from r²SCAN+rVV10's. One-shot HSE06 is HSE06's energy and levels on r²SCAN+rVV10's orbitals, without self-consistency. There is no vibrational energy, substrate or electrode. The learned potential PET-MAD, with an electrostatic term of ours, relaxed 2453 arrangements of a face on 3 cuts of the crystal, with the inside held, and then 80 whole films. It also relaxed 2 starts made from the forms that like films take at another thickness or strain, in a smaller cell or in a like compound. With steps from PET-MAD, r²SCAN+rVV10 relaxed 7 structures, and this is the lowest that keeps the phase. The others ended +0.00, +0.00, +0.00, +0.04, +0.08 and +0.08 eV from it. No larger cell was searched, and no other phase unless this film or a like one fell into it. Every atom was free, with no symmetry. The other functionals' values are single points on that structure and on its crystal's. By our own marks, a film keeps its phase if at most a twentieth of its middle layers' bonds break, as few are new, and as vectors they lie within 0.42 Å of the crystal's on average. A bond that moves by over 1.2 Å counts as broken.", "known_errors": ["r²SCAN+rVV10's adsorption energies of water, with no vibrations, against 10 heats measured on oxides' powders: 39% off on average (our mark is 25%), and 10 are too large in size; the changes between them are 59% off (mark 50%), and 26 of 33 go the right way. This missed our marks.", "r²SCAN+rVV10's adsorption energies of water and ammonia, with no vibrations, against 6 from thermal desorption off single faces of TiO2 and MgO: 24% off on average (our mark is 25%), and 5 are too large in size; the changes between them are 40% off (mark 50%), and 6 of 6 go the right way. This met our marks.", "r²SCAN+rVV10's surface energies with water, against 7 measured on powders: 62% off on average (our mark is 25%), and 0 are too large in size; the changes between them are 92% off (mark 50%), and 13 of 17 go the right way. This missed our marks.", "The crystals' ionisation energies in HSE06, one-shot or self-consistent, against 9 from photoemission on oxides and GaN: 7% off on average (our mark is 10%), and 3 are too large in size; the changes between them are 71% off (mark 50%), and 24 of 27 go the right way. This missed our marks.", "A search with twice the effort, from another seed, found a lower form, by over 0.02 J/m², in 3 of 34 films with an ending or moved ions that keep their phase. The largest gain was 0.09 J/m², or 8% of their mean surface energy.", "The records give the forms so found, but a film with no such start may have missed as much.", "With hydrogen on the faces, the levels depend on which of several nearly tied arrangements is lowest. In 33 of our first 94 watered films with several forms, those within 0.1 eV of each other differed by over 0.5 eV in the vacuum's step, and by up to 1.9 eV, or 30% of an ionisation energy.", "In PBEsol, Quantum ESPRESSO's energies for each area differ from VASP's by 1.1% on average, in 82 of our bare films.", "On average over the 348 of our bare HfO2 films that had both, one-shot HSE06 differs from self-consistent HSE06 by 0.3% in the energy for each area, +0.05 eV (+0.6%) in the ionisation energy and +0.13 eV (+2.5%) in the gap.", "Another code, our DFT code, with its own PAW files, puts the polar, antipolar and tetragonal crystals' r²SCAN+rVV10 energies over the monoclinic's within 2.1 meV per cation of VASP's, and within 3.5%."], "doubts": ["Some of these results are doubtful; see the notes after them."], "thickness_at_the_crystal's_density_nm": 1.44, "r²SCAN+rVV10_phase": "Of the 78 bonds that its middle has as cut, it has broken 0, and it has made 0 new. As vectors they lie 0.03 Å from the crystal's. The coordination there is 6.8. So it keeps its phase.", "energies": {"about": "The film's energy over that of its crystal and the gases, for the area of its two faces, so it's their mean. The cell takes up 10 H2O, as free molecules at 0 K.", "surface_energy_J_per_m2": {"r²SCAN+rVV10": -0.911, "r²SCAN": -0.859, "PBEsol": -0.943, "LDA": -1.5, "one-shot HSE06": -0.635}, "the_compound's_usual_phase": "monoclinic (P2₁/c)", "the_film's_energy_over_that_phase's_crystal_and_the_gases_meV_per_cation": {"r²SCAN+rVV10": -269.3, "r²SCAN": -253.9, "PBEsol": -278.5, "LDA": -443.2, "one-shot HSE06": -187.6}, "coverage": "13.20 × (H2O taken up) per nm²", "energy_of_the_change_from_the_bare_film_eV": {"for": "each (H2O taken up)", "r²SCAN+rVV10": -1.329, "r²SCAN": -1.192, "PBEsol": -1.169, "LDA": -1.522, "one-shot HSE06": -1.017, "methods_agree_on_the_sign": "yes"}}, "r²SCAN+rVV10_stress": {"about": "The film's stress beyond its crystal's, as the mean of its two faces. It's positive where a face would shrink, and x is along the cell's first axis.", "surface_stress_N_per_m": {"xx": -0.19, "yy": -0.84, "xy": 0.14}}, "levels_eV": {"the_top's_vacuum_over_the_bottom's": {"r²SCAN+rVV10": 0.01, "r²SCAN": 0.01, "PBEsol": 0.01, "LDA": 0.01}, "about_the_edges": "Against the vacuum beside each face. The film's own edges are its last filled and first empty levels, wherever in the film they lie. The crystal's edges are those of the bulk, placed by the mean potential at the middle layers' cations, so they leave out surface states and confinement.", "the_film's_own_edges": {"r²SCAN+rVV10": {"top": {"ionisation_energy": 6.74, "electron_affinity": 1.97}, "bottom": {"ionisation_energy": 6.73, "electron_affinity": 1.96}, "gap": 4.77}, "one-shot HSE06": {"top": {"ionisation_energy": 7.48, "electron_affinity": 1.5}, "bottom": {"ionisation_energy": 7.47, "electron_affinity": 1.49}, "gap": 5.98}}, "the_crystal's_edges": {"r²SCAN+rVV10": {"top": {"ionisation_energy": 6.7, "electron_affinity": 2.14}, "bottom": {"ionisation_energy": 6.69, "electron_affinity": 2.14}, "gap": 4.56}, "one-shot HSE06": {"top": {"ionisation_energy": 7.43, "electron_affinity": 1.68}, "bottom": {"ionisation_energy": 7.43, "electron_affinity": 1.67}, "gap": 5.75}}, "change_in_the_crystal's_ionisation_energy_from_the_bare_film_as_the_faces'_mean": {"r²SCAN+rVV10": 0.51, "one-shot HSE06": 0.5, "methods_agree_on_the_sign": "yes"}}, "r²SCAN+rVV10_structure": {"about": "Coordinations are Hoppe's effective ones, with their weighted bond lengths. An anion's charge is Bader's, with its hydrogens'. A face's anions are those down to 1.2 Å under its outer layer of cations.", "space_group_within_0.05_A": "P-1", "its_cut_leaves_two_like_faces": true, "the_crystal": {"coordination": 6.8, "bond_A": 2.125, "bader_charge_e": 2.65, "anions": ["4 O on 3 cations at 2.08 Å, -1.30 e", "4 O on 4 cations at 2.19 Å, -1.35 e"]}, "layers_of_cations_from_the_top": {"coordination": [6.7, 6.8, 6.8, 6.8, 6.8, 6.8, 6.8, 6.7], "bond_A": [2.118, 2.123, 2.126, 2.126, 2.126, 2.126, 2.123, 2.118], "bader_charge_e": [2.67, 2.66, 2.66, 2.66, 2.66, 2.66, 2.66, 2.67]}, "spacings_between_them_A": [1.533, 2.077, 1.525, 2.089, 1.525, 2.077, 1.533], "their_changes_from_the_crystal's_percent": [1.9, -1.2, 1.4, -0.6, 1.4, -1.2, 1.9], "each_face's_anions_and_any_foreign_ones_inside": {"top": ["3 O on 3 cations at 2.08 Å, -1.30 e", "2 OH on 1 cation at 2.09 Å, -0.69 e", "1 OH on 2 cations at 2.14 Å, -0.68 e", "1 OH on 3 cations at 2.23 Å, -0.69 e", "2 OH2 on 0 cations, +0.00 e", "1 OH2 on 1 cation at 2.24 Å, -0.02 e"], "bottom": ["3 O on 3 cations at 2.08 Å, -1.30 e", "2 OH on 1 cation at 2.09 Å, -0.69 e", "1 OH on 2 cations at 2.14 Å, -0.68 e", "1 OH on 3 cations at 2.23 Å, -0.68 e", "2 OH2 on 0 cations, +0.00 e", "1 OH2 on 1 cation at 2.24 Å, -0.02 e"]}, "cell_A": [[5.249, 0.0, 0.0], [-0.822, 7.215, 0.0], [0.0, 0.0, 34.3]], "fractional_positions": {"H": "0.7258 0.9018 0.7954; 0.9721 0.9104 0.7709; 0.6619 0.4824 0.7662; 0.8177 0.1449 0.7548; 0.2619 0.7403 0.7514; 0.8089 0.6553 0.7479; 0.2495 0.0781 0.7367; 0.5887 0.2251 0.7297; 0.4859 0.5448 0.7153; 0.5955 0.9774 0.7077; 0.4339 0.8311 0.2925; 0.5433 0.2639 0.2848; 0.4404 0.5836 0.2704; 0.7798 0.7305 0.2634; 0.2206 0.1532 0.2522; 0.7674 0.0685 0.2487; 0.2112 0.6637 0.2453; 0.3679 0.3258 0.2338; 0.0568 0.8983 0.2292; 0.3027 0.9062 0.2046", "O": "0.8700 0.9869 0.7873; 0.6399 0.6073 0.7583; 0.1327 0.7976 0.7372; 0.7848 0.2245 0.7321; 0.3018 0.2048 0.7285; 0.3841 0.5222 0.6911; 0.5440 0.8948 0.6864; 0.8987 0.5323 0.6838; 0.0414 0.0102 0.6681; 0.7276 0.2395 0.6498; 0.2513 0.3421 0.6308; 0.3969 0.7390 0.6260; 0.8958 0.7324 0.6249; 0.4662 0.0374 0.5851; 0.9687 0.0493 0.5838; 0.6191 0.4318 0.5812; 0.1331 0.5297 0.5613; 0.8178 0.7643 0.5437; 0.3323 0.8592 0.5243; 0.9797 0.2456 0.5217; 0.4802 0.2550 0.5201; 0.5489 0.5538 0.4801; 0.0494 0.5631 0.4784; 0.6968 0.9496 0.4758; 0.2113 0.0445 0.4565; 0.8960 0.2791 0.4388; 0.4100 0.3769 0.4189; 0.0605 0.7594 0.4163; 0.5630 0.7714 0.4150; 0.1334 0.0764 0.3752; 0.6323 0.0698 0.3741; 0.7779 0.4667 0.3693; 0.3015 0.5692 0.3503; 0.9878 0.7986 0.3320; 0.1304 0.2765 0.3163; 0.4853 0.9139 0.3137; 0.6451 0.2865 0.3090; 0.7274 0.6039 0.2716; 0.2444 0.5843 0.2681; 0.8967 0.0112 0.2629; 0.3897 0.2011 0.2418; 0.1583 0.8215 0.2128", "Hf": "0.0721 0.2879 0.6841; 0.1592 0.7593 0.6763; 0.6204 0.4973 0.6394; 0.7052 0.9733 0.6317; 0.1629 0.8016 0.5773; 0.2524 0.2777 0.5726; 0.6968 0.0180 0.5332; 0.7851 0.4909 0.5278; 0.2439 0.3178 0.4723; 0.3322 0.7907 0.4669; 0.7767 0.5311 0.4275; 0.8662 0.0071 0.4228; 0.3240 0.8354 0.3684; 0.4088 0.3115 0.3607; 0.8700 0.0494 0.3238; 0.9571 0.5208 0.3160"}}, "notes_on_the_results": {"doubts": ["Some of its molecules are on no cation, and can turn at little cost, so its levels and the vacuum's step are those of just one of many nearly tied arrangements."]}, "run_times": ["a crystal's r²SCAN+rVV10 relaxation in VASP, with steps from PET-MAD (12 atoms): 473 s on 16 vCPUs (AMD EPYC).", "a search of the faces with the learned potential PET-MAD, 8 runs (48 to 78 atoms): 143 to 1,499 s each on 16 vCPUs (AMD EPYC, Intel Xeon).", "a film's r²SCAN+rVV10 relaxation in VASP, with steps from PET-MAD, 11 runs (48 to 78 atoms): 404 to 2,208 s each on 16 vCPUs (AMD EPYC, Intel Xeon).", "relaxations with the learned potential PET-MAD, 6 runs (48 to 78 atoms): 19 to 90 s each on 8 vCPUs (AMD EPYC, Intel Xeon).", "a film's single points in VASP, in r²SCAN+rVV10, r²SCAN, PBEsol and the LDA, with Bader's charges by critic2, 2 runs (48 to 78 atoms): 891 to 893 s each on 16 vCPUs (AMD EPYC, Intel Xeon).", "a film's one-shot HSE06 single point in VASP, after one in r²SCAN+rVV10, 2 runs (48 to 78 atoms): 683 to 1,005 s each on 16 vCPUs (AMD EPYC, Intel Xeon).", "a crystal's single points in VASP, in r²SCAN+rVV10, r²SCAN, PBEsol and the LDA, with Bader's charges by critic2 (12 atoms): 161 s on 8 vCPUs (AMD EPYC).", "a crystal's one-shot HSE06 single point in VASP, after one in r²SCAN+rVV10, 2 runs (12 atoms): 135 to 168 s each on 8 vCPUs (AMD EPYC).", "a crystal's single points in VASP, in r²SCAN+rVV10, r²SCAN, PBEsol and the LDA, with Bader's charges by critic2 (12 atoms): 176 s on 16 vCPUs (AMD EPYC).", "a film's HSE06 single point in VASP, after one in r²SCAN+rVV10 (48 atoms): 2,405 s on 32 vCPUs (Intel Xeon).", "a crystal's HSE06 single point in VASP, after one in r²SCAN+rVV10 (12 atoms): 1,142 s on 32 vCPUs (AMD EPYC).", "a molecule's r²SCAN+rVV10 relaxation in VASP, and its single points in the other functionals (3 atoms): 457 s on 16 vCPUs (AMD EPYC)."]}